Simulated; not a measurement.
{"solid": "V7Al45", "about": "A crystal that was calculated as a possible film or rival in conductors' atomic layer deposition. It may be unstable, or no solid at these temperatures. It was relaxed from a database's structure, with no shaking. No other forms were searched, so this needn't be the lowest or the usual one.", "method": "Plane-wave PAW DFT, with no Hubbard U or spin–orbit coupling. rev-vdW-DF2 made the structures, and the other functionals are single points on those. Each energy had a search for lower electronic states, and is extrapolated to no smearing. optB88-vdW is close kin to rev-vdW-DF2, so their agreement shows little, and RPBE has no dispersion, which leaves layered and molecular crystals strained or unbound. Every functional's thermal terms come from rev-vdW-DF2's harmonic phonons (by phonopy), at a fixed volume, with no electronic, magnetic or configurational entropy. Melting, sublimation and other changes of phase are ignored.", "lab_check": "Against 26 measured enthalpies of formation of silicides and aluminides, the mean absolute error was 0.032 eV an atom (5.9% of the mean size) in rev-vdW-DF2, 0.046 (8.6%) in r²SCAN+rVV10, 0.049 (9.1%) in optB88-vdW and 0.026 (4.8%) in RPBE. In rev-vdW-DF2, 226 differences between them of over 0.1 eV an atom (0.29 on average) were 15% off, and 100% had the right sign. So rev-vdW-DF2 met our pass mark (0.07 eV an atom and 15%, with differences under 50% off and 85% right in sign). Other solids weren't checked.", "formation_in_eV_an_atom": {"from": "solid V and solid Al", "static_energy": {"rev-vdW-DF2": -0.157, "r²SCAN+rVV10": -0.164, "optB88-vdW": -0.167, "RPBE": -0.152}, "agreement_on_that": "The methods agree on the sign, and range over 0.02 eV an atom, or 9% of their mean.", "enthalpy_at_298_K": {"rev-vdW-DF2": -0.155, "r²SCAN+rVV10": -0.161, "optB88-vdW": -0.165, "RPBE": -0.149}, "free_energy_at_200_°C": {"rev-vdW-DF2": -0.137, "r²SCAN+rVV10": -0.144, "optB88-vdW": -0.147, "RPBE": -0.132}, "free_energy_at_300_°C": {"rev-vdW-DF2": -0.133, "r²SCAN+rVV10": -0.14, "optB88-vdW": -0.144, "RPBE": -0.128}, "free_energy_at_400_°C": {"rev-vdW-DF2": -0.129, "r²SCAN+rVV10": -0.136, "optB88-vdW": -0.14, "RPBE": -0.124}}, "in_rev-vdW-DF2": {"space_group": "C2/m (12)", "volume_in_Å³_an_atom": 16.11, "shortest_distances_in_Å": {"Al–Al": 2.61, "Al–V": 2.522, "V–V": 2.586}, "structure": {"cell": {"a_Å": 11.086, "b_Å": 11.086, "c_Å": 11.065, "alpha": 105.863, "beta": 105.863, "gamma": 40.085}, "fractional_positions": "Al 0.6130 0.2492 0.0107; Al 0.3870 0.7508 0.9893; Al 0.7508 0.3870 0.9893; Al 0.8508 0.2398 0.6224; Al 0.2930 0.2930 0.5102; Al 0.6343 0.0048 0.6486; Al 0.7602 0.1492 0.3776; Al 0.2229 0.8488 0.2051; Al 0.8594 0.4713 0.8562; Al 0.4796 0.1092 0.8669; Al 0.4713 0.8594 0.8562; Al 0.5287 0.1406 0.1438; Al 0.3749 0.3749 0.3617; Al 0.3742 0.0057 0.6212; Al 0.1092 0.4796 0.8669; Al 0.1286 0.1286 0.1126; Al 0.8714 0.8714 0.8874; Al 0.5208 0.5208 0.7563; Al 0.2246 0.2246 0.9920; Al 0.9943 0.6258 0.3788; Al 0.1406 0.5287 0.1438; Al 0.3657 0.9952 0.3514; Al 0.6154 0.6154 0.2278; Al 0.0057 0.3742 0.6212; Al 0.9096 0.9096 0.1555; Al 0.7771 0.1512 0.7949; Al 0.6251 0.6251 0.6383; Al 0.4792 0.4792 0.2437; Al 0.9177 0.9177 0.5592; Al 0.3846 0.3846 0.7722; Al 0.5000 0.5000 0.5000; Al 0.1492 0.7602 0.3776; Al 0.7754 0.7754 0.0080; Al 0.6258 0.9943 0.3788; Al 0.2492 0.6130 0.0107; Al 0.0048 0.6343 0.6486; Al 0.8488 0.2229 0.2051; Al 0.2398 0.8508 0.6224; Al 0.0823 0.0823 0.4408; Al 0.0904 0.0904 0.8445; Al 0.8908 0.5204 0.1331; Al 0.7070 0.7070 0.4898; Al 0.1512 0.7771 0.7949; Al 0.9952 0.3657 0.3514; Al 0.5204 0.8908 0.1331; V 0.2508 0.2508 0.2392; V 0.2441 0.5843 0.5813; V 0.7559 0.4157 0.4187; V 0.7492 0.7492 0.7608; V 0.5843 0.2441 0.5813; V 0.0000 0.0000 0.0000; V 0.4157 0.7559 0.4187"}, "phonons": {"atoms_in_the_supercell": 104, "highest_in_cm⁻¹_with_no_LO–TO_splitting": 444, "zero_point_energy_in_eV_an_atom": 0.044, "entropy_at_298_K_in_J/K_a_mole_of_formula_units": 1295.2}}, "run_times": ["rev-vdW-DF2 relaxation of a crystal (52 atoms): 44 s on 16 vCPUs (AMD EPYC).", "rev-vdW-DF2 single point, with a search for lower electronic states (52 atoms): 87 s on 16 vCPUs (AMD EPYC).", "r²SCAN+rVV10 single point, with a search for lower electronic states (52 atoms): 580 s on 16 vCPUs (Intel Xeon).", "optB88-vdW single point, with a search for lower electronic states (52 atoms): 103 s on 16 vCPUs (AMD EPYC).", "RPBE single point, with a search for lower electronic states (52 atoms): 115 s on 16 vCPUs (Intel Xeon).", "rev-vdW-DF2 forces for phonopy's finite displacements, in the DFT code (104 atoms): 10,102 s on 16 vCPUs (Intel Xeon)."]}